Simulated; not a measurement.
{"formula": "Ta4Cr3Fe", "space_group": "Pmmm", "property": "plasma frequency and Fermi velocity", "method": {"name": "r²SCAN", "program": "The DFT code and BoltzTraP2 26.3.1", "known_error": "In our tests on 28 metals, its plasma frequencies missed the measured ones by 13% in the median and were mostly too high, most of all in the magnets Fe and FeSn, at 1.7 and 2.6 times the measured."}, "notes": ["BoltzTraP2 interpolated the bands from 306 irreducible k-points. The sums over the Fermi surface are at 300 K, without spin–orbit coupling. The plasma frequency is Drude's, unscreened. All electrons are taken to have one mean free path λ, which isn't calculated. Correlations that make electrons heavier are left out.", "These are the figures of the magnetic order that is given, and can change much with that order.", "The remaining notes are on the crystal's structure and ground state.", "r²SCAN puts the magnetic metals Cr, Fe and Co too low in energy beside many of their compounds, so one that has been made can seem unstable, most of all where that element is among its competing phases.", "r²SCAN can give a metal moments that are too large, or that the real one lacks, and can choose the wrong order."], "values": {"plasma_frequency_eV": 4.74, "rms_fermi_velocity_1e5_m_per_s": 4.54, "resistivity_times_mean_free_path_1e-16_ohm_m2": 11.1, "lowest_plasma_frequency_eV": 4.24, "highest_plasma_frequency_eV": 5.31, "resistivity_times_mean_free_path_along_best_axis_1e-16_ohm_m2": 8.75, "resistivity_times_mean_free_path_along_worst_axis_1e-16_ohm_m2": 14.1, "spin_polarisation_of_current_percent": -5}, "structure": {"cell": {"a": 3.083, "b": 4.355, "c": 8.689}, "sites": [["Ta", "1a", 0, 0, 0], ["Ta", "1c", 0, 0, 0.5], ["Ta", "2r", 0, 0.5, 0.2529], ["Cr", "1f", 0.5, 0.5, 0], ["Cr", "2s", 0.5, 0, 0.2518], ["Fe", "1h", 0.5, 0.5, 0.5]], "relaxed_in": "r²SCAN", "starting_structure": "a calculated one from the Alexandria database"}, "ground_state": {"method": "r²SCAN", "program": "dft", "energy_above_hull_meV_per_atom": 68, "magnetic_order": "ferrimagnetic"}, "notes_on_the_results": {"notes": ["The plasma frequency is 5.31 eV along a, 4.62 along b and 4.24 along c, with a root mean square of 4.74.", "The resistivity times λ is 8.75 × 10⁻¹⁶ Ω m² along a, 11.9 along b and 14.1 along c, with a harmonic mean of 11.1.", "The mean plasma frequency is 3.27 eV for the majority spin and 3.43 eV for the minority spin, which add in squares. In these sums the two spins have 0.13 and 0.48 states per eV and atom, with root-mean-square velocities of 6.91 and 3.68 × 10⁵ m/s. With one relaxation time, the current's spin polarisation is 5%, in favour of the minority spin."]}, "run_times": {"this_property": ["r²SCAN single point with band energies, 3 runs (8 atoms, 704 k-points, spin-polarised): from 16 s (bands at 306 k-points) to 41 s (bands at 320 k-points) on 16 vCPUs, summing to 86 s.", "BoltzTraP2, band interpolation and Boltzmann transport, 2 runs (8 atoms): 9 s (19 bands, 306 irreducible k-points) and 10 s (16 bands, 120 irreducible k-points) on 4 vCPUs (AMD EPYC).", "Together these used 24 vCPU-minutes."]}}